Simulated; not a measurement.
{"kind": "a ferroelectric domain wall in a random alloy", "material": "Pb₀.₆₆₇Sr₀.₃₃₃TiO₃", "phase": "the tetragonal perovskite (P4mm), whose non-polar parent is cubic", "condition": "on its own relaxed lattice", "wall": "180° wall on (100)", "method": "Plane-wave PAW DFT at 0 K, with no applied field and no zero-point energy, in the DFT code, whose builds are named with the runs below. The main method is r²SCAN+rVV10, on whose forces the structures were relaxed. The periodic cell has 180 sites and two walls, and is 35 Å long. It holds one random arrangement (number 1), with the guests spread evenly over the planes, and its lattice is the single domain's, relaxed in the host's shape. The wall's energy is the mean of four walls, from two cells in which the domains have changed places, so that the alloy's local preference for either domain cancels. One wall was then put at four places, 3.9 Å apart, which climbing elastic bands join, with the wall held flat, so that all the rows of atoms in one plane reverse together. A wall that moves row by row meets lower barriers. The learned potential PET-MAD proposed starts and steps. It relaxed 6 shaken copies of each single domain, 11 of each place of the wall and several starting paths for each band, and DFT tried the lowest. A copy of a single domain in which a row had reversed wasn't counted, though in a rich alloy one can be lower. The values in r²SCAN, PBEsol, LDA and HSE06 are single points on the main method's structures, which tend to agree better than separate relaxations would. In one test such points' barriers in the LDA and HSE06 changed by 15 mJ/m² with the cell's length, or about a fifth of a typical 180° wall's. The DFT code's energies are on a shifted 3×3×1 k-mesh, where the relaxations and the images of the bands had 2×2×1, at a cutoff of 540 eV (510 in HSE06). Its search for lower electronic states was on for each of those points, which were closed shells, without spin.", "numerical_checks": "One arrangement in a small cell is only a sample. Along one series of AlScN the wall's energy strayed from a smooth trend by up to about 20%. Barriers hold only for the cell that is named, since in AlN eight lone defects' effects on one changed by 100% of their mean size, on average, in a cell of twice the area.", "series": ["The 180° wall on (100), in PbTiO₃ alloyed with Sr, in arrangement 1, changing the share of its Pb that is replaced", "The 180° wall on (100), in PbTiO₃ with about 33% of its Pb replaced, in arrangement 1, changing the guests"], "lab_check": "No measured barrier or binding energy was found, nor any directly measured wall energy, so those are unchecked. The check on walls' widths was missed. In the main method PbTiO₃'s 90° wall has a width 2ξ of 3.5 Å, against 10 to 15 Å imaged at room temperature (65 to 77% less), and its energy of 70 mJ/m² is 40% above an estimate from those images (both as quoted in arXiv:cond-mat/0109257). Its 180° wall on SrTiO₃'s lattice goes from −90% to +90% in 1.4 cells, against 2 to 3 (arXiv:2209.01912). BaTiO₃'s 90° wall couldn't be compared, since its unstrained tetragonal phase is unstable at 0 K. PbTiO₃'s c/a is 1.086 in the main method and 1.167 in plain r²SCAN, against 1.064 at room temperature (2 and 10% more; doi:10.1107/S2052520616005114). Fe paired with an oxygen vacancy pins walls more than Nb does, as the hardening of PZT suggests (PMC5458888).", "doubts": ["Some of these results are doubtful; see the notes after them."], "wall_energy_mJ_per_m2": {"r²SCAN+rVV10": 66, "r²SCAN": 69, "PBEsol": 67, "LDA": 81, "HSE06": 81}, "mean_barrier_of_the_three_steps_in_both_directions_mJ_per_m2": {"r²SCAN+rVV10": 29, "r²SCAN": 31, "PBEsol": 30, "LDA": 35, "HSE06": 39}, "agreement": "The methods agree on the sign of the wall's energy, and span 19% of the largest value. The methods agree on the sign of the mean barrier to one step of the wall, and span 26% of the largest value.", "frame": "The wall lies in the xy plane, with the domain A above it and B below, and a step moves it upwards, so that B grows. From the non-polar parent, A's cations are shifted against its anions towards +x, and B's towards −x, and at a 90° wall both towards +z as well. A row is a line of atoms along x.", "steps": [{"band": 1, "cations_in_the_rows_that_reverse": {"Pb": 2, "Ti": 4}, "barrier_upwards_and_downwards_eV": {"r²SCAN+rVV10": [0.082, 0.143], "r²SCAN": [0.087, 0.149], "PBEsol": [0.09, 0.141], "LDA": [0.104, 0.159], "HSE06": [0.117, 0.181]}}, {"band": 2, "cations_in_the_rows_that_reverse": {"Ti": 4, "Pb": 2}, "barrier_upwards_and_downwards_eV": {"r²SCAN+rVV10": [0.137, 0.096], "r²SCAN": [0.145, 0.103], "PBEsol": [0.138, 0.106], "LDA": [0.162, 0.127], "HSE06": [0.183, 0.138]}}, {"band": 3, "cations_in_the_rows_that_reverse": {"Ti": 4}, "barrier_upwards_and_downwards_eV": {"r²SCAN+rVV10": [0.085, 0.137], "r²SCAN": [0.091, 0.144], "PBEsol": [0.093, 0.138], "LDA": [0.111, 0.161], "HSE06": [0.124, 0.182]}}], "in_r²SCAN+rVV10": {"lattice_Å": {"a": 3.897, "c": 4.032}, "shift_between_the_domains_as_a_share_of_the_pure_host's": 0.635, "wall's_area_in_the_cell_Å2": 62.8, "pure_host's_wall_energy_mJ_per_m2": 222, "bonds_and_charges": {"about": "An ion's neighbours are the counter-ions within 1.27 times the mean of its three shortest bonds.", "in_a_single_domain": {"Pb": {"ions_by_number_of_neighbours": {"12": 24}, "shortest_mean_longest_bond_Å": [2.473, 2.813, 3.161], "least_and_most_Bader_charge": [1.42, 1.43]}, "O": {"least_and_most_Bader_charge": [-1.3, -1.23]}, "Sr": {"ions_by_number_of_neighbours": {"12": 12}, "shortest_mean_longest_bond_Å": [2.616, 2.774, 3.006], "least_and_most_Bader_charge": [1.63, 1.64]}, "Ti": {"ions_by_number_of_neighbours": {"6": 36}, "shortest_mean_longest_bond_Å": [1.793, 1.981, 2.241], "least_and_most_Bader_charge": [2.31, 2.32]}}, "within_2.9_Å_of_the_walls": {"Pb": {"ions_by_number_of_neighbours": {"12": 4}, "shortest_mean_longest_bond_Å": [2.608, 2.792, 2.968], "least_and_most_Bader_charge": [1.43, 1.44]}, "O": {"least_and_most_Bader_charge": [-1.29, -1.25]}, "Sr": {"ions_by_number_of_neighbours": {"12": 4}, "shortest_mean_longest_bond_Å": [2.689, 2.768, 2.917], "least_and_most_Bader_charge": [1.63, 1.64]}, "Ti": {"ions_by_number_of_neighbours": {"6": 16}, "shortest_mean_longest_bond_Å": [1.822, 1.977, 2.216], "least_and_most_Bader_charge": [2.32, 2.33]}}}}, "gap_on_the_k-mesh,_which_misses_Γ,_in_a_single_domain_and_with_the_walls_eV": {"r²SCAN+rVV10": [2.41, 2.41], "HSE06": [3.29, 3.29]}, "structure_in_r²SCAN+rVV10": {"about": "The atoms within 2.9 Å of the plane where the domains were joined, in Å.", "cell": [[8.063, 0.0, 0.0], [0.0, 7.794, 0.0], [0.0, 0.0, 35.061]], "atoms": ["Ti 1.862 5.872 -1.916", "O 0.039 5.800 -1.916", "O 2.070 0.017 -1.887", "Ti 1.864 1.967 -1.916", "O 0.040 2.027 -1.916", "O 2.042 3.913 -2.023", "Ti 5.901 5.847 -1.950", "O 4.070 5.891 -1.916", "O 6.131 0.017 -1.936", "Ti 5.899 1.991 -1.950", "O 4.070 1.935 -1.918", "O 6.096 3.914 -1.898", "Pb -0.154 0.027 -0.027", "O 1.998 5.778 0.003", "Sr -0.038 3.919 0.022", "O 1.996 2.045 0.003", "Sr 4.018 0.022 0.008", "O 6.028 5.904 0.004", "Pb 4.018 3.926 0.021", "O 6.031 1.920 0.003", "Ti 2.102 5.873 1.933", "O -0.090 5.852 1.926", "O 1.958 0.017 1.892", "Ti 2.104 1.963 1.933", "O -0.090 1.976 1.925", "O 1.913 3.914 2.023", "Ti 6.136 5.855 1.957", "O 3.938 5.826 1.926", "O 5.909 0.017 1.954", "Ti 6.135 1.983 1.957", "O 3.939 2.002 1.928", "O 5.958 3.914 1.895"]}, "notes_on_the_results": {"doubts": ["The three steps happen to pass no Sr."]}, "run_times": ["r²SCAN+rVV10 relaxation of the unit cell, with starts or steps proposed by the learned potential PET-MAD, and its Berry phases (5 atoms): 31 s on 8 vCPUs (AMD EPYC).", "r²SCAN+rVV10 relaxations and elastic bands of a clean wall in the DFT code, with starts or steps proposed by the learned potential PET-MAD (45 atoms): 1,004 s on 8 vCPUs (AMD EPYC).", "r²SCAN+rVV10 single points, with a search for lower electronic states (45 atoms): 272 s on 8 vCPUs (AMD EPYC).", "r²SCAN+rVV10 relaxations of the alloy's two single domains, in the DFT code, with starts or steps proposed by the learned potential PET-MAD (180 atoms): 379 s on 16 vCPUs (AMD EPYC).", "r²SCAN+rVV10 relaxations of the alloy with the wall at one place, in the DFT code, with starts or steps proposed by the learned potential PET-MAD, 5 runs (180 atoms): 463 to 698 s each on 16 vCPUs (AMD EPYC 9755, Intel Xeon).", "r²SCAN+rVV10 elastic bands of one step of the wall, in the DFT code, with starts or steps proposed by the learned potential PET-MAD, 3 runs (180 atoms): 1,088 to 3,732 s each on 16 vCPUs (Intel Xeon).", "r²SCAN+rVV10 single points, with a search for lower electronic states (180 atoms): 3,257 s on 16 vCPUs (Intel Xeon 6975P-C).", "r²SCAN single points, with a search for lower electronic states (180 atoms): 4,027 s on 16 vCPUs (AMD EPYC 9755).", "PBEsol single points, with a search for lower electronic states (180 atoms): 1,352 s on 16 vCPUs (AMD EPYC 9755).", "LDA single points, with a search for lower electronic states (180 atoms): 970 s on 16 vCPUs (Intel Xeon 6975P-C).", "HSE06 single points, with a search for lower electronic states (180 atoms): 445 s on one H100."]}